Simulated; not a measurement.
{"material": "amorphous SiO₂/largely crystalline HfO₂ with an oxide layer of 75% Ga and 25% Ba", "family": "dipole layers between amorphous silica and largely crystalline hafnia", "design": {"dopant": "Ga", "codopant": "Ba", "share": 25}, "added_cations_1e14_per_cm2": {"Ba": 1.81, "Ga": 5.44}, "method": "Learned potentials made this structure. NEP89 quenched the two films, and PET-MAD relaxed them, and then, with every mass set to 25 u, melted the middle of the stack at 5000 K, held it at 3200 K for 4.5 ps, cooled it to 1400 K in 9 ps and then to 100 K, and relaxed it. r²SCAN at 500 eV (PAW, Γ point, dipole correction) then relaxed it for up to 12 steps, towards 0.12 eV/Å. Atoms tagged 0 stayed where the potentials put them, and those tagged 2 moved as one body. The undoped stacks' and crystalline oxides' values were calculated beforehand in the DFT code, with the same PAW files. A threshold shift is the vacuum step of a blank, which is the same stack with a layer of HfO₂, less this stack's.", "check_against_measurements": "This method missed its check: for six elements, differences between mean shifts were 0.32 V off, where 0.25 was allowed and predicting no change gives 0.44. That supports a large change's direction, and not its size. The other quantities are unchecked. No measured shift was compared for Ba. No measured shift was compared for Ga.", "limits": "There is no silicon channel, gate metal or fixed charge, and the layer was put at the interface by hand. The potentials have no explicit long-range electrostatics. PET-MAD's energies favour large dipoles more than r²SCAN's do, so it probably exaggerates differences between layers. The slab's free faces can set its gap. The melt's height is fixed by an assumed volume for each oxide, which the added thickness mostly repeats.", "note": "This is one small glass. Its step scatters from glass to glass by 0.6 to 1.2 V, depending on the layer, so only the mean of many is a prediction. A state's shares are as the DFT code divides it among the atoms, and another division would give other shares.", "zero_of_the_shifts": "The blank only adds HfO₂ to HfO₂, which should shift nothing, yet its vacuum step lies 0.26 ± 0.05 V from that of the stack with no layer, for an unknown cause. So the zero of these shifts is unsure by about that much, and those from the blank were mostly more negative than the measured ones.", "threshold_shift_of_all_cells_V": {"mean": -0.39, "standard_error": 0.079, "cells": 128, "mean_from_the_stack_with_no_layer": -0.126}, "r2SCAN": {"vacuum_step_hafnia_less_silica_eV": -0.064, "slab_gap_eV": 3.695, "highest_filled_state_shares": {"O": 0.95, "Si": 0.0, "Hf": 0.05, "Ga": 0.0, "Ba": 0.0}, "lowest_empty_state_shares": {"O": 0.59, "Si": 0.03, "Hf": 0.15, "Ga": 0.18, "Ba": 0.05}, "threshold_shift_V": -0.71, "largest_force_left_eV_per_angstrom": 0.378, "dopants": {"Ba": {"effective_coordination_number": 5.16, "oxygen_bond_angstrom": 2.793, "share_of_its_oxygens_on_Si": 0.27, "share_of_its_oxygens_on_Hf": 0.82}, "Ga": {"effective_coordination_number": 4.31, "oxygen_bond_angstrom": 1.875, "share_of_its_oxygens_on_Si": 0.05, "share_of_its_oxygens_on_Hf": 0.95}}, "Si_O_Si_bridges": 45, "oxygens_on_one_Si": 6, "O_O_bonds": 0}, "structure_from_the_learned_potentials": {"cell_angstrom": [10.5, 10.5, 29.0], "elements": "O O O O O O Si O O O O Si O Si O O O O O O Si Si O O O Si O O Si Si O O Si O O O Si Si O O O Si O Si O Si O O O O O Si Si Si O O Si Si O Si O Si O Si O O O Si O O O Si O O O Hf O O O Hf Hf Hf O O O Hf Hf O O O O O O O O O O O Hf O O Hf O Hf O Hf O O Hf Hf O O Hf O O Hf Hf Hf O O O O O Hf Hf Hf O O O O O O Hf O O O Hf Hf O O Hf Hf O O O O Ga O Ga Ba O O Ba Ga O O O O Ga Ga O O Ga", "tags": "1000110101101101010001000110101111010011010010111001100011011011001000101211222212112122121222211111122121122121211221122221211112122112111222121111111111111111111", "positions_angstrom": [[0.254, 5.2, 12.703], [0.661, 9.747, 8.227], [6.392, 0.08, 5.962], [7.056, 6.276, 7.852], [1.059, 2.764, 12.069], [6.594, 4.487, 9.748], [3.548, 4.322, 8.474], [9.942, 9.138, 11.408], [1.014, 5.761, 5.604], [1.912, 9.042, 10.59], [5.972, 7.749, 12.853], [2.032, 4.522, 5.903], [3.812, 7.062, 11.636], [6.624, 9.356, 10.058], [0.21, 8.219, 6.109], [8.551, 2.181, 9.505], [8.786, 9.761, 6.952], [3.704, 5.462, 9.582], [6.623, 9.384, 8.376], [3.448, 2.837, 9.121], [7.683, 5.137, 8.783], [4.655, 8.392, 12.103], [4.848, 4.446, 7.504], [6.923, 8.059, 6.026], [3.56, 4.6, 5.251], [10.369, 5.87, 9.514], [5.05, 4.627, 11.771], [0.083, 6.417, 8.015], [1.586, 10.192, 9.495], [8.781, 2.547, 7.976], [7.467, 8.127, 10.778], [2.584, 4.68, 11.744], [0.735, 8.212, 11.356], [3.95, 9.361, 13.145], [0.452, 0.403, 5.848], [9.052, 0.804, 18.001], [10.4, 6.648, 6.405], [6.131, 1.59, 6.529], [0.486, 4.446, 10.07], [8.551, 7.706, 13.354], [1.228, 3.154, 5.454], [1.035, 4.309, 11.605], [7.602, 1.926, 7.088], [0.953, 1.858, 6.415], [0.611, 6.882, 10.492], [5.069, 4.354, 5.898], [8.786, 5.812, 9.761], [5.135, 9.174, 10.715], [7.058, 2.871, 11.658], [2.431, 1.623, 7.024], [10.278, 2.245, 7.469], [0.354, 1.338, 11.756], [7.941, 1.687, 10.909], [3.51, 1.493, 8.217], [5.62, 2.829, 5.577], [5.017, 1.381, 7.683], [7.417, 7.316, 12.238], [6.6, 4.427, 11.374], [8.871, 6.285, 5.919], [3.821, 5.527, 11.196], [0.898, 0.934, 10.28], [7.275, 6.494, 6.26], [7.412, 5.664, 12.051], [0.886, 6.297, 13.753], [2.263, 4.556, 7.515], [8.531, 4.134, 7.844], [7.113, 0.335, 10.595], [10.399, 9.663, 6.781], [6.222, 5.468, 5.505], [3.064, 0.186, 9.026], [0.943, 7.768, 12.944], [7.186, 9.444, 6.841], [7.771, 8.882, 19.319], [3.996, 10.246, 23.737], [4.234, 3.804, 18.958], [0.502, 5.456, 17.915], [9.233, 2.599, 21.735], [7.493, 7.806, 23.691], [7.498, 10.248, 23.74], [5.744, 3.847, 23.319], [7.156, 10.493, 18.301], [7.495, 1.188, 22.214], [4.125, 5.912, 16.424], [7.138, 9.763, 16.37], [3.994, 2.553, 23.686], [5.694, 2.658, 15.952], [3.999, 6.433, 22.213], [9.246, 0.069, 21.925], [1.619, 4.489, 16.475], [3.993, 4.996, 23.745], [0.081, 9.155, 19.397], [2.239, 2.593, 21.734], [0.499, 4.993, 23.749], [9.241, 7.847, 21.734], [5.748, 0.07, 21.922], [4.017, 1.483, 20.158], [9.422, 4.037, 17.749], [3.282, 2.802, 15.314], [1.882, 8.132, 19.503], [6.891, 7.05, 15.626], [2.243, 9.6, 18.272], [5.748, 9.098, 23.311], [5.741, 2.596, 21.731], [2.454, 2.658, 19.648], [7.494, 4.998, 23.749], [7.677, 5.222, 18.394], [6.701, 4.324, 16.839], [0.489, 2.551, 23.69], [9.243, 3.848, 23.324], [5.971, 7.828, 19.618], [5.747, 5.317, 21.929], [3.878, 6.982, 19.958], [7.496, 6.436, 22.219], [1.805, 4.522, 19.139], [2.278, 1.744, 17.891], [2.249, 9.095, 23.312], [0.499, 6.43, 22.217], [0.633, 0.374, 18.306], [7.736, 2.154, 15.716], [2.255, 7.842, 21.727], [7.488, 2.554, 23.692], [4.003, 7.804, 23.685], [9.247, 5.32, 21.937], [3.73, 5.639, 18.421], [3.995, 1.184, 22.212], [9.69, 9.583, 13.385], [0.303, 6.653, 19.905], [7.711, 6.563, 20.054], [0.798, 1.404, 19.973], [0.504, 7.801, 23.684], [9.261, 1.512, 11.803], [2.247, 5.315, 21.927], [9.246, 9.099, 23.317], [9.805, 9.129, 15.334], [2.4, 5.944, 14.152], [0.497, 10.242, 23.742], [5.778, 2.516, 19.633], [8.864, 7.468, 15.636], [8.013, 0.007, 13.471], [2.244, 0.067, 21.923], [0.494, 1.183, 22.216], [2.245, 3.846, 23.319], [7.131, 1.089, 20.038], [5.748, 7.845, 21.727], [2.058, 6.853, 17.94], [10.386, 6.341, 15.031], [9.258, 7.868, 19.806], [5.496, 1.049, 14.8], [5.885, 5.611, 15.767], [4.656, 8.903, 15.946], [0.26, 1.665, 16.351], [7.173, 3.899, 19.636], [3.652, 1.326, 12.886], [7.28, 0.447, 15.004], [9.218, 6.687, 17.587], [0.786, 0.396, 12.989], [5.399, 9.298, 18.496], [5.154, 4.297, 14.707], [1.79, 2.635, 16.371], [9.138, 2.357, 16.94], [5.846, 1.678, 17.728], [5.788, 6.286, 18.351], [3.224, 4.737, 15.2]]}, "structure_after_r2SCAN": {"cell_angstrom": [10.5, 10.5, 29.0], "elements": "O O O O O O Si O O O O Si O Si O O O O O O Si Si O O O Si O O Si Si O O Si O O O Si Si O O O Si O Si O Si O O O O O Si Si Si O O Si Si O Si O Si O Si O O O Si O O O Si O O O Hf O O O Hf Hf Hf O O O Hf Hf O O O O O O O O O O O Hf O O Hf O Hf O Hf O O Hf Hf O O Hf O O Hf Hf Hf O O O O O Hf Hf Hf O O O O O O Hf O O O Hf Hf O O Hf Hf O O O O Ga O Ga Ba O O Ba Ga O O O O Ga Ga O O Ga", "tags": "1000110101101101010001000110101111010011010010111001100011011011001000101211222212112122121222211111122121122121211221122221211112122112111222121111111111111111111", "positions_angstrom": [[0.057, 5.217, 12.669], [0.661, 9.747, 8.227], [6.392, 0.08, 5.962], [7.056, 6.276, 7.852], [0.869, 2.777, 12.094], [6.572, 4.456, 9.695], [3.548, 4.322, 8.474], [9.845, 9.141, 11.271], [1.014, 5.761, 5.604], [1.861, 9.052, 10.6], [5.823, 7.763, 12.784], [2.032, 4.522, 5.903], [3.707, 6.992, 11.59], [6.534, 9.345, 10.037], [0.21, 8.219, 6.109], [8.534, 2.153, 9.496], [8.786, 9.761, 6.952], [3.606, 5.47, 9.564], [6.623, 9.384, 8.376], [3.448, 2.837, 9.121], [7.683, 5.137, 8.783], [4.506, 8.348, 12.008], [4.848, 4.446, 7.504], [6.923, 8.059, 6.026], [3.56, 4.6, 5.251], [10.346, 5.876, 9.512], [4.933, 4.52, 11.641], [0.083, 6.417, 8.015], [1.572, 10.199, 9.497], [8.781, 2.547, 7.976], [7.356, 8.106, 10.74], [2.464, 4.626, 11.749], [0.639, 8.226, 11.319], [3.689, 9.266, 13.0], [0.452, 0.403, 5.848], [8.601, 0.683, 17.561], [10.4, 6.648, 6.405], [6.131, 1.59, 6.529], [0.414, 4.433, 10.054], [8.408, 7.676, 13.284], [1.228, 3.154, 5.454], [0.894, 4.315, 11.617], [7.602, 1.926, 7.088], [0.953, 1.858, 6.415], [0.624, 6.866, 10.487], [5.069, 4.354, 5.898], [8.762, 5.838, 9.765], [5.023, 9.146, 10.644], [7.007, 2.855, 11.618], [2.431, 1.623, 7.024], [10.278, 2.245, 7.469], [0.265, 1.324, 11.729], [7.859, 1.652, 10.873], [3.51, 1.493, 8.217], [5.62, 2.829, 5.577], [5.017, 1.381, 7.683], [7.262, 7.3, 12.192], [6.501, 4.387, 11.317], [8.871, 6.285, 5.919], [3.701, 5.46, 11.176], [0.906, 0.966, 10.272], [7.275, 6.494, 6.26], [7.244, 5.653, 12.003], [0.625, 6.336, 13.749], [2.263, 4.556, 7.515], [8.531, 4.134, 7.844], [6.972, 0.349, 10.537], [10.399, 9.663, 6.781], [6.222, 5.468, 5.505], [3.064, 0.186, 9.026], [0.697, 7.809, 12.93], [7.186, 9.444, 6.841], [7.328, 8.719, 18.936], [3.524, 10.088, 23.279], [3.792, 3.631, 18.575], [0.086, 5.365, 17.21], [8.76, 2.441, 21.277], [7.02, 7.648, 23.233], [7.026, 10.091, 23.281], [5.272, 3.689, 22.861], [6.753, 10.317, 17.92], [7.023, 1.03, 21.756], [3.751, 5.65, 16.076], [6.973, 9.352, 15.972], [3.522, 2.395, 23.228], [5.258, 2.432, 15.584], [3.526, 6.275, 21.755], [8.773, -0.089, 21.467], [1.168, 4.245, 15.838], [3.521, 4.838, 23.287], [-0.37, 8.988, 18.893], [1.766, 2.435, 21.276], [0.027, 4.835, 23.291], [8.768, 7.689, 21.276], [5.275, -0.088, 21.464], [3.537, 1.321, 19.698], [8.986, 3.942, 17.209], [2.95, 2.57, 14.912], [1.422, 7.955, 19.05], [6.644, 6.698, 15.302], [1.808, 9.405, 17.783], [5.276, 8.94, 22.853], [5.269, 2.438, 21.273], [1.973, 2.495, 19.172], [7.022, 4.84, 23.291], [7.247, 5.021, 18.001], [6.23, 4.045, 16.511], [0.017, 2.393, 23.232], [8.77, 3.69, 22.866], [5.531, 7.645, 19.174], [5.275, 5.159, 21.471], [3.425, 6.824, 19.513], [7.023, 6.278, 21.761], [1.368, 4.347, 18.473], [1.822, 1.559, 17.418], [1.777, 8.937, 22.854], [0.027, 6.272, 21.758], [0.183, 0.186, 17.811], [7.294, 1.936, 15.322], [1.782, 7.684, 21.269], [7.016, 2.397, 23.234], [3.53, 7.646, 23.227], [8.775, 5.163, 21.479], [3.265, 5.451, 18.026], [3.523, 1.026, 21.754], [9.548, 9.592, 13.284], [-0.094, 6.504, 19.478], [7.247, 6.386, 19.619], [0.34, 1.228, 19.487], [0.032, 7.643, 23.225], [9.167, 1.405, 11.769], [1.775, 5.157, 21.468], [8.774, 8.942, 22.859], [9.66, 9.15, 15.2], [2.175, 6.035, 14.02], [0.025, 10.084, 23.284], [5.308, 2.343, 19.196], [8.402, 7.624, 15.516], [7.78, -0.15, 13.213], [1.771, -0.091, 21.465], [0.022, 1.025, 21.758], [1.773, 3.689, 22.861], [6.673, 0.903, 19.601], [5.276, 7.688, 21.269], [1.655, 6.709, 17.449], [10.164, 6.395, 15.074], [8.831, 7.67, 19.329], [5.13, 0.748, 14.504], [5.501, 5.379, 15.44], [3.907, 8.724, 15.706], [-0.197, 1.49, 15.858], [6.754, 3.693, 19.223], [3.502, 1.206, 12.547], [6.898, 0.18, 14.698], [8.78, 6.629, 17.328], [0.713, 0.355, 12.927], [4.994, 9.112, 18.018], [4.777, 4.099, 14.317], [1.366, 2.406, 15.862], [8.717, 2.225, 16.485], [5.391, 1.428, 17.322], [5.364, 6.091, 17.938], [2.859, 4.534, 14.812]]}, "run_times": ["melt and quench of 2 cells with the learned potential PET-MAD, 64 runs (163 atoms): 2,168 to 7,586 s each on 4 vCPUs (AMD EPYC, Intel Xeon).", "r²SCAN relaxation, 128 runs (163 atoms): 116 to 710 s each on 16 vCPUs (AMD EPYC, Intel Xeon).", "HSE06 single point, 4 runs (163 atoms): 454 to 679 s each on 16 vCPUs (AMD EPYC)."]}